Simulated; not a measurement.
{"formula": "Ni2Pt3Zn", "space_group": "P4/mmm", "property": "surface energy and work function", "of": {"face": "(0 0 1)", "termination": "half a plane of Zn, with Pt at 1.83 Å beneath it as cut"}, "method": {"name": "r²SCAN on a slab", "program": "dft", "known_error": "In our r²SCAN tests on four faces of Fe and Ni, work functions were 0.25 to 1.0 eV too low, and Fe's mean surface energy matched measurement; other magnets' are untested."}, "notes": ["The slab was started in the crystal's magnetic order, and no other was tried at the face.", "The surface stress is rough: in our test on one face of a metal, it went from 0.8 to 1.9 N/m with the mesh and the thickness.", "The moments are sizes, for each element's outermost atoms, however deep those lie. Each is within a sphere whose radius is about 0.4 of its atom's shortest bond, so a change in that bond at the face changes the value by that alone.", "The cut leaves half of one plane on each side, and a face that ends in a whole plane can have very different values.", "The cut breaks 52.6 Pt–Zn (2.67 Å) and 13.1 Zn–Zn (2.76 Å) bonds per nm², for the two new faces together.", "The slab is bare and stoichiometric. A learned potential (PET-OMat) chose its cut and starting positions, from which r²SCAN relaxed it. A reconstruction may have been missed, and no other thickness was tried.", "The values leave out spin–orbit coupling.", "The remaining notes are on the crystal's structure and ground state.", "r²SCAN can give a metal moments that are too large, or that the real one lacks, and can choose the wrong order."], "caution": "The crystal's structure or ground state is in some doubt; see the notes after the results.", "values": {"surface_energy_J_per_m2": 1.84, "work_function_eV": 4.11, "tensile_surface_stress_averaged_over_directions_N_per_m": 1.6, "outer_atoms_move_out_from_slab_middle_A": {"Zn": -0.25}, "moment_within_spheres_of_topmost_atoms_μB": {"Ni": 1.02, "Pt": 0.22}, "their_moment_within_spheres_in_the_crystal_μB": {"Ni": 0.98, "Pt": 0.17}}, "structure": {"cell": {"a": 2.758, "c": 10.63}, "sites": [["Ni", "2g", 0, 0, 0.1636], ["Pt", "1c", 0.5, 0.5, 0], ["Pt", "2h", 0.5, 0.5, 0.328], ["Zn", "1b", 0, 0, 0.5]], "relaxed_in": "r²SCAN", "starting_structure": "a calculated one from the Alexandria database", "slab": {"atoms": 12, "thickness_A": 10.6, "surface_cell": {"a": 2.76, "b": 5.52, "gamma": 90.0}}}, "ground_state": {"method": "r²SCAN", "program": "dft", "energy_above_hull_meV_per_atom": 19, "magnetic_order": "ferromagnetic", "kind_of_order_is_decided_in_this_method": false}, "notes_on_the_results": {"notes": ["The remaining notes are on the crystal's structure and ground state.", "The magnetic order is undecided, since the lowest states are too close to rank with confidence."]}, "run_times": {"this_property": ["The learned potential PET-OMat, first guess at the structure, which DFT may not use (6 atoms): 15 s on 4 vCPUs (Intel Xeon).", "The learned potential PET-OMat, screening and relaxations of candidate slabs, 3 runs (at most 96 atoms): from 16 s (1 face) to 3.4 min (14 faces) on 16 vCPUs, summing to 4.6 min.", "r²SCAN relaxation in a fixed cell, 5 runs (spin-polarised, cell with vacuum): from 13 s (12 atoms, 98 k-points, 3 steps) to 4.6 min (30 atoms, 42 k-points, 5 steps) on 16 vCPUs, summing to 14 min.", "r²SCAN single point, 9 runs (spin-polarised): from 31 s (6 atoms, 2,880 k-points) to 5.0 min (48 atoms, 60 k-points, cell with vacuum) on 16 vCPUs, summing to 18 min.", "Together these used 9.8 vCPU-hours.", "These runs were for 5 cuts of its faces together."]}}